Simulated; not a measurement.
{"formula": "SrInSn2", "space_group": "P4/mmm", "property": "orbital make-up of the electronic states", "method": {"name": "r²SCAN, with Löwdin's projections of the states", "program": "our DFT code", "known_error": "In our tests on 61 crystals, our DFT code and VASP agreed within 0.05 eV on a centre and 1 point on a share nine times in ten, but another choice of orbitals often changes a share by 10 to 60% of itself, and typically moves a centre by 0.1 eV, or by 0.3 for an early metal's d and 0.7 for a metal's p."}, "notes": ["Our DFT code projects the states on free atoms' orbitals, made orthogonal by Löwdin's method, and our own script averages over energy, so counts and shares are approximate.", "A shell's centre is the mean energy of the middle 80% of its filled states, over all its element's atoms, and its marks are the means around their 10% and 90% points. Its count includes its share of the bonds, so a formally empty shell has one too.", "Energies are from the Fermi level, and states are counted down to −17 eV. A shell may have gaps between its marks, so its centre is a mean and needn't be a level. Weight in a distant band can pull a mark far out, and the centre too.", "Densities of states are of both spins, and are converged to about 5%, except beside narrow peaks and in dips. Those at the Fermi level are averaged over about 0.1 eV, so beside a steep edge they take in its tail.", "The rest of the states lies in shells that aren't named, such as most elements' outer s, or in no orbital, as between the atoms. Most metals' empty p shells aren't projected on, so their neighbours' counts and shares take in part of that weight.", "The empty d shell of Sr is projected on for the shares, and not for the counts.", "The d shell of Sr is wide enough to take in part of the neighbours' states, so its weight at the Fermi level can be too high.", "These states are calculated without spin–orbit coupling, which would split In 5p and Sn 5p.", "The remaining notes are on the crystal's structure and ground state.", "r²SCAN puts grey tin, the reference for Sn, about 0.1 eV per atom too far below white tin, the metal (against the real difference in Mehl et al., arXiv:2010.07168). So a metal's formation energy can be about 0.1 eV too high for each Sn atom, as our fit to measured intermetallics also finds, with a wide scatter. That changes its energy above the hull only where elemental Sn is a competing phase."], "caution": "The crystal's structure or ground state is in some doubt; see the notes after the results.", "structure": {"cell": {"a": 4.082, "c": 7.095}, "sites": [["Sr", "1a", 0, 0, 0], ["In", "1b", 0, 0, 0.5], ["Sn", "2h", 0.5, 0.5, 0.2952]], "relaxed_in": "r²SCAN", "starting_structure": "a calculated one from the Alexandria database"}, "values": {"filled_shells": {"In 5s": {"electrons_per_atom": 1.4, "centre_eV": -4.69, "lower_mark_eV": -8.6, "upper_mark_eV": -1.0}, "In 5p": {"electrons_per_atom": 1.8, "centre_eV": -3.72, "lower_mark_eV": -8.9, "upper_mark_eV": -0.7}, "Sn 5s": {"electrons_per_atom": 1.6, "centre_eV": -6.93, "lower_mark_eV": -9.5, "upper_mark_eV": -3.0}, "Sn 5p": {"electrons_per_atom": 2.9, "centre_eV": -2.43, "lower_mark_eV": -6.3, "upper_mark_eV": -0.5}}, "states_at_the_fermi_level_per_eV_per_atom": 0.45, "mean_states_per_eV_per_atom_in_ranges_from_the_fermi_level": {"−1.5 to 0 eV": 0.47, "−0.3 to 0 eV": 0.44, "0 to 0.3 eV": 0.46, "0 to 1.5 eV": 0.51}, "shares_at_the_fermi_level_percent": {"Sn 5p": 47, "Sr 4d": 25, "In 5p": 10, "In 5s": 8, "Sn 5s": 5, "the rest": 6}, "states_at_the_fermi_level_per_eV_per_atom_of_its_element": {"Sr 4d": 0.45, "In 5s": 0.14, "In 5p": 0.18, "Sn 5s": 0.041, "Sn 5p": 0.43}}, "ground_state": {"method": "r²SCAN", "program": "our DFT code", "energy_above_hull_meV_per_atom": 135, "magnetic_order": "none"}, "notes_on_the_results": {"notes": ["Within 1.5 eV of the Fermi level the density of states, per eV and atom and averaged over about 0.1 eV, is highest (0.69) at the upper end of that range. Within 1.5 eV of the Fermi level it is lowest (0.44) at −0.20 eV.", "The remaining notes are on the crystal's structure and ground state.", "Another structure of this formula, one from Alexandria in space group P4/mmm too but with its atoms arranged differently, lies 43 meV per atom below the crystal."]}, "run_times": {"this_property": ["Our DFT code, r²SCAN single point with density of states, 2 runs (4 atoms, 405 k-points, 2,560-point k-mesh for the density of states): 38 s each on 4 vCPUs (Intel Xeon).", "Of these, the runs added for the analysis of the shells (methods run: r²SCAN) used 2.5 vCPU-minutes.", "Of these, the runs added for the analysis of the Fermi level (methods run: r²SCAN) used 2.5 vCPU-minutes.", "A calculation may also rest on runs that weren't added for it."]}}